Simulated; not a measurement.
{"formula": "MnNiAu", "space_group": "Imm2", "property": "orbital make-up of the electronic states", "method": {"name": "r²SCAN, with Löwdin's projections of the states", "program": "our DFT code", "known_error": "In our tests on 61 crystals, our DFT code and VASP agreed within 0.05 eV on a centre and 1 point on a share nine times in ten, but another choice of orbitals often changes a share by 10 to 60% of itself, and typically moves a centre by 0.1 eV, or by 0.3 for an early metal's d and 0.7 for a metal's p."}, "notes": ["Our DFT code projects the states on free atoms' orbitals, made orthogonal by Löwdin's method, and our own script averages over energy, so counts and shares are approximate.", "A shell's centre is the mean energy of the middle 80% of its filled states, over all its element's atoms, and its marks are the means around their 10% and 90% points. Its count includes its share of the bonds, so a formally empty shell has one too.", "Energies are from the Fermi level, and states are counted down to −12 eV. A shell may have gaps between its marks, so its centre is a mean and needn't be a level. Weight in a distant band can pull a mark far out, and the centre too.", "Densities of states are of both spins, and are converged to about 5%, except beside narrow peaks and in dips. Those at the Fermi level are averaged over about 0.1 eV, so beside a steep edge they take in its tail.", "The rest of the states lies in shells that aren't named, such as most elements' outer s, or in no orbital, as between the atoms. Most metals' empty p shells aren't projected on, so their neighbours' counts and shares take in part of that weight.", "These states are calculated without spin–orbit coupling, which would split Au 5d.", "The remaining notes are on the crystal's structure and ground state.", "r²SCAN can give a metal moments that are too large, or that the real one lacks, and can choose the wrong order.", "r²SCAN's large moments on Mn made several metals' volumes over 5% too large in our tests."], "values": {"filled_shells": {"Mn 3d": {"electrons_per_atom": 5.6, "centre_eV": -2.92, "lower_mark_eV": -5.3, "upper_mark_eV": -1.2}, "Ni 3d": {"electrons_per_atom": 8.9, "centre_eV": -1.68, "lower_mark_eV": -3.6, "upper_mark_eV": -0.8}, "Au 5d": {"electrons_per_atom": 9.7, "centre_eV": -5.11, "lower_mark_eV": -6.3, "upper_mark_eV": -2.6}}, "states_at_the_fermi_level_per_eV_per_atom": 0.32, "mean_states_per_eV_per_atom_in_ranges_from_the_fermi_level": {"−1.5 to 0 eV": 1.26, "−0.3 to 0 eV": 0.4, "0 to 0.3 eV": 0.36, "0 to 1.5 eV": 0.47}, "shares_at_the_fermi_level_percent": {"Ni 3d": 37, "Mn 3d": 22, "Au 5d": 5, "the rest": 36}, "states_at_the_fermi_level_per_eV_per_atom_of_its_element": {"Mn 3d": 0.21, "Ni 3d": 0.36, "Au 5d": 0.053}}, "structure": {"cell": {"a": 2.944, "b": 3.4, "c": 8.469}, "sites": [["Mn", "2a", 0, 0, 0], ["Ni", "2a", 0, 0, 0.357], ["Au", "2a", 0, 0, 0.6807]], "relaxed_in": "r²SCAN", "starting_structure": "a calculated one from the Alexandria database"}, "ground_state": {"method": "r²SCAN", "program": "our DFT code", "energy_above_hull_meV_per_atom": 97, "magnetic_order": "antiferromagnetic"}, "notes_on_the_results": {"notes": ["Within 1.5 eV of the Fermi level the density of states, per eV and atom and averaged over about 0.1 eV, is highest (2.57) at the lower end of that range. Within 1.5 eV of the Fermi level it is lowest (0.32) at the Fermi level."]}, "run_times": {"this_property": ["Our DFT code, r²SCAN single point with density of states (6 atoms, 600 k-points, 3,344-point k-mesh for the density of states, spin-polarised): 3.0 min on 16 vCPUs (Intel Xeon)."]}}